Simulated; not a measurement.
{"series": "exchange with a surface group, as the reaction changes (crystal: InN; face: (000-1); cover of the other sites: H; at a surface N atom, with one top atom in four uncovered)", "what_changes": "the reaction", "about": "These values are gathered from the members' own records, and the series may have further members that aren't given here. A pair of members is compared in the methods that have both. The methods disagree on it if two put it in opposite orders, each by more than any stated margin, and it's otherwise too close to tell if one is within that margin. Signs are counted likewise. A percentage is null where the mean size is within the margin. Agreement between methods doesn't show that they're right.", "quantities": [{"quantity": "the barrier from the lowest earlier minimum on the surface to the saddle, in eV", "methods_and_checks": ["Plane-wave PAW DFT on slabs in the DFT code, with no zero-point terms. A learned potential proposed the structures, r²SCAN+rVV10 converged them, and any other method is a single point on those. This sort of step hasn't been checked against measurements. Where 17 of our saddles' energies from the gas were set against experiments, mostly for small molecules on silicon and metals, r²SCAN+rVV10 was off by 0.38 eV on average (70% of their mean size), and too low in 16. On the same structures the error was 0.30 eV (55%) in rev-vdW-DF2, 0.28 eV (51%) in RPBE. RPBE has no dispersion term, so can put a state that dispersion binds, as it does a large adsorbed molecule, far too high. The methods' agreement is therefore also counted without it."], "members": [{"member": "Al(CH₃)₃(g) + H* → Al(CH₃)₂* + CH₄(g)", "r²SCAN+rVV10": 1.53, "HSE06-D3(BJ)": 1.64, "rev-vdW-DF2": 1.39, "RPBE": 1.36, "ωB97M-V": 1.78}, {"member": "AlCl₃(g) + H* → AlCl₂* + HCl(g)", "r²SCAN+rVV10": 3.0, "HSE06-D3(BJ)": 3.11, "rev-vdW-DF2": 2.75, "RPBE": 2.63}, {"member": "Ga(CH₃)₃(g) + H* → Ga(CH₃)₂* + CH₄(g)", "r²SCAN+rVV10": 1.59, "HSE06-D3(BJ)": 1.7, "rev-vdW-DF2": 1.45, "RPBE": 1.45, "ωB97M-V": 1.85}, {"member": "Ga(C₂H₅)₃(g) + H* → Ga(C₂H₅)₂* + C₂H₆(g)", "r²SCAN+rVV10": 1.42, "HSE06-D3(BJ)": 1.53, "rev-vdW-DF2": 1.29, "RPBE": 1.29, "ωB97M-V": 1.69}, {"member": "GaCl₃(g) + H* → GaCl₂* + HCl(g)", "note": "Its own record lists a doubt. Its saddle is very loose, or another motion's.", "r²SCAN+rVV10": 2.99, "HSE06-D3(BJ)": 3.12, "rev-vdW-DF2": 2.74, "RPBE": 2.62}, {"member": "GeH₄(g) + H* → GeH₃* + H₂(g)", "note": "Only a part of the step has a saddle."}, {"member": "In(CH₃)₃(g) + H* → In(CH₃)₂* + CH₄(g)", "note": "Its own record lists a doubt.", "r²SCAN+rVV10": 1.43, "HSE06-D3(BJ)": 1.57, "rev-vdW-DF2": 1.29, "RPBE": 1.28, "ωB97M-V": 1.75}, {"member": "Mg(C₅H₅)₂(g) + H* → MgC₅H₅* + C₅H₆(g)", "note": "Its own record lists a doubt. Its saddle is very loose, or another motion's.", "r²SCAN+rVV10": 1.44, "HSE06-D3(BJ)": 1.54, "rev-vdW-DF2": 1.27, "RPBE": 1.16}, {"member": "SiH₄(g) + H* → SiH₃* + H₂(g)", "r²SCAN+rVV10": 0.79, "HSE06-D3(BJ)": 0.88, "rev-vdW-DF2": 0.68, "RPBE": 0.67}], "agreement": {"margin": 0.03, "all methods but RPBE": {"on_each_member's_sign": {"agree": 8, "disagree": 0}, "on_each_pair's_order": {"agree": 23, "disagree": 0, "too_close_to_tell": 5}}, "all methods": {"on_each_member's_sign": {"agree": 8, "disagree": 0}, "on_each_pair's_order": {"agree": 23, "disagree": 0, "too_close_to_tell": 5}}, "HSE06-D3(BJ) against r²SCAN+rVV10": {"on_each_member's_sign": {"agree": 8, "disagree": 0}, "on_each_pair's_order": {"agree": 24, "disagree": 0, "too_close_to_tell": 4}, "mean_difference": 0.112, "mean_absolute_difference_as_percent_of_the_mean_size": 6.3, "mean_absolute_difference_in_changes_between_members_as_percent_of_their_mean_size": 2.1}, "rev-vdW-DF2 against r²SCAN+rVV10": {"on_each_member's_sign": {"agree": 8, "disagree": 0}, "on_each_pair's_order": {"agree": 24, "disagree": 0, "too_close_to_tell": 4}, "mean_difference": -0.166, "mean_absolute_difference_as_percent_of_the_mean_size": 9.4, "mean_absolute_difference_in_changes_between_members_as_percent_of_their_mean_size": 7.0}, "ωB97M-V against r²SCAN+rVV10": {"on_each_member's_sign": {"agree": 4, "disagree": 0}, "on_each_pair's_order": {"agree": 4, "disagree": 0, "too_close_to_tell": 2}, "mean_difference": 0.275, "mean_absolute_difference_as_percent_of_the_mean_size": 18.4, "mean_absolute_difference_in_changes_between_members_as_percent_of_their_mean_size": 36.1}, "RPBE against r²SCAN+rVV10": {"on_each_member's_sign": {"agree": 8, "disagree": 0}, "on_each_pair's_order": {"agree": 24, "disagree": 0, "too_close_to_tell": 4}, "mean_difference": -0.216, "mean_absolute_difference_as_percent_of_the_mean_size": 12.2, "mean_absolute_difference_in_changes_between_members_as_percent_of_their_mean_size": 14.2}}}, {"quantity": "the largest rise on the whole way from the reactants to the products, any desorption included, in eV", "methods_and_checks": ["Plane-wave PAW DFT on slabs in the DFT code, with no zero-point terms. A learned potential proposed the structures, r²SCAN+rVV10 converged them, and any other method is a single point on those. This sort of step hasn't been checked against measurements. Where 17 of our saddles' energies from the gas were set against experiments, mostly for small molecules on silicon and metals, r²SCAN+rVV10 was off by 0.38 eV on average (70% of their mean size), and too low in 16. On the same structures the error was 0.30 eV (55%) in rev-vdW-DF2, 0.28 eV (51%) in RPBE. RPBE has no dispersion term, so can put a state that dispersion binds, as it does a large adsorbed molecule, far too high. The methods' agreement is therefore also counted without it."], "members": [{"member": "Al(CH₃)₃(g) + H* → Al(CH₃)₂* + CH₄(g)", "r²SCAN+rVV10": 1.53, "HSE06-D3(BJ)": 1.64, "rev-vdW-DF2": 1.39, "RPBE": 1.36, "ωB97M-V": 1.78}, {"member": "AlCl₃(g) + H* → AlCl₂* + HCl(g)", "r²SCAN+rVV10": 3.28, "HSE06-D3(BJ)": 3.41, "rev-vdW-DF2": 2.96, "RPBE": 2.63}, {"member": "Ga(CH₃)₃(g) + H* → Ga(CH₃)₂* + CH₄(g)", "r²SCAN+rVV10": 1.59, "HSE06-D3(BJ)": 1.7, "rev-vdW-DF2": 1.45, "RPBE": 1.45, "ωB97M-V": 1.85}, {"member": "Ga(C₂H₅)₃(g) + H* → Ga(C₂H₅)₂* + C₂H₆(g)", "r²SCAN+rVV10": 1.42, "HSE06-D3(BJ)": 1.53, "rev-vdW-DF2": 1.29, "RPBE": 1.29, "ωB97M-V": 1.69}, {"member": "GaCl₃(g) + H* → GaCl₂* + HCl(g)", "note": "Its own record lists a doubt.", "r²SCAN+rVV10": 3.26, "HSE06-D3(BJ)": 3.41, "rev-vdW-DF2": 2.95, "RPBE": 2.62}, {"member": "GeH₄(g) + H* → GeH₃* + H₂(g)", "note": "Its own record lists a doubt. One of its bonds parts where no saddle was located, so its value may be too low.", "r²SCAN+rVV10": 0.98, "HSE06-D3(BJ)": 0.99, "rev-vdW-DF2": 0.99, "RPBE": 1.4}, {"member": "In(CH₃)₃(g) + H* → In(CH₃)₂* + CH₄(g)", "note": "Its own record lists a doubt.", "r²SCAN+rVV10": 1.43, "HSE06-D3(BJ)": 1.57, "rev-vdW-DF2": 1.29, "RPBE": 1.28, "ωB97M-V": 1.75}, {"member": "Mg(C₅H₅)₂(g) + H* → MgC₅H₅* + C₅H₆(g)", "note": "Its own record lists a doubt. Its saddle is very loose, or another motion's.", "r²SCAN+rVV10": 1.44, "HSE06-D3(BJ)": 1.54, "rev-vdW-DF2": 1.27, "RPBE": 1.45}, {"member": "SiH₄(g) + H* → SiH₃* + H₂(g)", "r²SCAN+rVV10": 0.79, "HSE06-D3(BJ)": 0.88, "rev-vdW-DF2": 0.68, "RPBE": 0.91}], "agreement": {"margin": 0.03, "all methods but RPBE": {"on_each_member's_sign": {"agree": 9, "disagree": 0}, "on_each_pair's_order": {"agree": 31, "disagree": 0, "too_close_to_tell": 5}}, "all methods": {"on_each_member's_sign": {"agree": 9, "disagree": 0}, "on_each_pair's_order": {"agree": 26, "disagree": 4, "too_close_to_tell": 6}}, "HSE06-D3(BJ) against r²SCAN+rVV10": {"on_each_member's_sign": {"agree": 9, "disagree": 0}, "on_each_pair's_order": {"agree": 32, "disagree": 0, "too_close_to_tell": 4}, "mean_difference": 0.106, "mean_absolute_difference_as_percent_of_the_mean_size": 6.0, "mean_absolute_difference_in_changes_between_members_as_percent_of_their_mean_size": 4.5}, "rev-vdW-DF2 against r²SCAN+rVV10": {"on_each_member's_sign": {"agree": 9, "disagree": 0}, "on_each_pair's_order": {"agree": 32, "disagree": 0, "too_close_to_tell": 4}, "mean_difference": -0.161, "mean_absolute_difference_as_percent_of_the_mean_size": 9.4, "mean_absolute_difference_in_changes_between_members_as_percent_of_their_mean_size": 11.6}, "ωB97M-V against r²SCAN+rVV10": {"on_each_member's_sign": {"agree": 4, "disagree": 0}, "on_each_pair's_order": {"agree": 4, "disagree": 0, "too_close_to_tell": 2}, "mean_difference": 0.275, "mean_absolute_difference_as_percent_of_the_mean_size": 18.4, "mean_absolute_difference_in_changes_between_members_as_percent_of_their_mean_size": 36.1}, "RPBE against r²SCAN+rVV10": {"on_each_member's_sign": {"agree": 9, "disagree": 0}, "on_each_pair's_order": {"agree": 27, "disagree": 4, "too_close_to_tell": 5}, "mean_difference": -0.148, "mean_absolute_difference_as_percent_of_the_mean_size": 15.5, "mean_absolute_difference_in_changes_between_members_as_percent_of_their_mean_size": 40.3}}}, {"quantity": "the saddle's energy from the gas, in eV", "methods_and_checks": ["Plane-wave PAW DFT on slabs in the DFT code, with no zero-point terms. A learned potential proposed the structures, r²SCAN+rVV10 converged them, and any other method is a single point on those. This sort of step hasn't been checked against measurements. Where 17 of our saddles' energies from the gas were set against experiments, mostly for small molecules on silicon and metals, r²SCAN+rVV10 was off by 0.38 eV on average (70% of their mean size), and too low in 16. On the same structures the error was 0.30 eV (55%) in rev-vdW-DF2, 0.28 eV (51%) in RPBE. RPBE has no dispersion term, so can put a state that dispersion binds, as it does a large adsorbed molecule, far too high. The methods' agreement is therefore also counted without it."], "members": [{"member": "Al(CH₃)₃(g) + H* → Al(CH₃)₂* + CH₄(g)", "r²SCAN+rVV10": -0.91, "HSE06-D3(BJ)": -0.98, "rev-vdW-DF2": -0.72, "RPBE": 0.29, "ωB97M-V": -0.75}, {"member": "AlCl₃(g) + H* → AlCl₂* + HCl(g)", "r²SCAN+rVV10": -0.79, "HSE06-D3(BJ)": -1.0, "rev-vdW-DF2": -0.67, "RPBE": 0.23}, {"member": "Ga(CH₃)₃(g) + H* → Ga(CH₃)₂* + CH₄(g)", "r²SCAN+rVV10": -0.28, "HSE06-D3(BJ)": -0.32, "rev-vdW-DF2": -0.11, "RPBE": 0.95, "ωB97M-V": -0.09}, {"member": "Ga(C₂H₅)₃(g) + H* → Ga(C₂H₅)₂* + C₂H₆(g)", "r²SCAN+rVV10": -0.57, "HSE06-D3(BJ)": -0.65, "rev-vdW-DF2": -0.35, "RPBE": 1.05, "ωB97M-V": -0.41}, {"member": "GaCl₃(g) + H* → GaCl₂* + HCl(g)", "note": "Its own record lists a doubt. Its saddle is very loose, or another motion's.", "r²SCAN+rVV10": -0.54, "HSE06-D3(BJ)": -0.67, "rev-vdW-DF2": -0.38, "RPBE": 0.56}, {"member": "GeH₄(g) + H* → GeH₃* + H₂(g)", "note": "Only a part of the step has a saddle."}, {"member": "In(CH₃)₃(g) + H* → In(CH₃)₂* + CH₄(g)", "note": "Its own record lists a doubt.", "r²SCAN+rVV10": -0.41, "HSE06-D3(BJ)": -0.45, "rev-vdW-DF2": -0.22, "RPBE": 0.78, "ωB97M-V": -0.19}, {"member": "Mg(C₅H₅)₂(g) + H* → MgC₅H₅* + C₅H₆(g)", "note": "Its own record lists a doubt. Its saddle is very loose, or another motion's.", "r²SCAN+rVV10": 0.33, "HSE06-D3(BJ)": 0.16, "rev-vdW-DF2": 0.33, "RPBE": 1.45}, {"member": "SiH₄(g) + H* → SiH₃* + H₂(g)", "r²SCAN+rVV10": 0.13, "HSE06-D3(BJ)": 0.03, "rev-vdW-DF2": 0.27, "RPBE": 0.91}], "agreement": {"margin": 0.03, "all methods but RPBE": {"on_each_member's_sign": {"agree": 7, "disagree": 0, "too_close_to_tell": 1}, "on_each_pair's_order": {"agree": 26, "disagree": 0, "too_close_to_tell": 2}}, "all methods": {"on_each_member's_sign": {"agree": 1, "disagree": 6, "too_close_to_tell": 1}, "on_each_pair's_order": {"agree": 22, "disagree": 5, "too_close_to_tell": 1}}, "HSE06-D3(BJ) against r²SCAN+rVV10": {"on_each_member's_sign": {"agree": 7, "disagree": 0, "too_close_to_tell": 1}, "on_each_pair's_order": {"agree": 26, "disagree": 0, "too_close_to_tell": 2}, "mean_difference": -0.105, "mean_absolute_difference_as_percent_of_the_mean_size": 21.2, "mean_absolute_difference_in_changes_between_members_as_percent_of_their_mean_size": 14.3}, "rev-vdW-DF2 against r²SCAN+rVV10": {"on_each_member's_sign": {"agree": 8, "disagree": 0}, "on_each_pair's_order": {"agree": 27, "disagree": 0, "too_close_to_tell": 1}, "mean_difference": 0.149, "mean_absolute_difference_as_percent_of_the_mean_size": 30.1, "mean_absolute_difference_in_changes_between_members_as_percent_of_their_mean_size": 14.4}, "ωB97M-V against r²SCAN+rVV10": {"on_each_member's_sign": {"agree": 4, "disagree": 0}, "on_each_pair's_order": {"agree": 6, "disagree": 0}, "mean_difference": 0.182, "mean_absolute_difference_as_percent_of_the_mean_size": 33.6, "mean_absolute_difference_in_changes_between_members_as_percent_of_their_mean_size": 10.2}, "RPBE against r²SCAN+rVV10": {"on_each_member's_sign": {"agree": 2, "disagree": 6}, "on_each_pair's_order": {"agree": 22, "disagree": 5, "too_close_to_tell": 1}, "mean_difference": 1.16, "mean_absolute_difference_as_percent_of_the_mean_size": 233.8, "mean_absolute_difference_in_changes_between_members_as_percent_of_their_mean_size": 51.1}}}, {"quantity": "the adsorption energy, in eV", "methods_and_checks": ["Plane-wave PAW DFT on slabs in the DFT code, with no zero-point terms. A learned potential proposed the structures, r²SCAN+rVV10 converged them, and any other method is a single point on those. This sort of step hasn't been checked against measurements. Where 17 of our saddles' energies from the gas were set against experiments, mostly for small molecules on silicon and metals, r²SCAN+rVV10 was off by 0.38 eV on average (70% of their mean size), and too low in 16. On the same structures the error was 0.30 eV (55%) in rev-vdW-DF2, 0.28 eV (51%) in RPBE. RPBE has no dispersion term, so can put a state that dispersion binds, as it does a large adsorbed molecule, far too high. The methods' agreement is therefore also counted without it."], "members": [{"member": "Al(CH₃)₃(g) + H* → Al(CH₃)₂* + CH₄(g)", "r²SCAN+rVV10": -2.44, "HSE06-D3(BJ)": -2.62, "rev-vdW-DF2": -2.11, "RPBE": -1.07, "ωB97M-V": -2.54}, {"member": "AlCl₃(g) + H* → AlCl₂* + HCl(g)", "r²SCAN+rVV10": -3.79, "HSE06-D3(BJ)": -4.1, "rev-vdW-DF2": -3.42, "RPBE": -2.4}, {"member": "Ga(CH₃)₃(g) + H* → Ga(CH₃)₂* + CH₄(g)", "r²SCAN+rVV10": -1.87, "HSE06-D3(BJ)": -2.02, "rev-vdW-DF2": -1.56, "RPBE": -0.5, "ωB97M-V": -1.94}, {"member": "Ga(C₂H₅)₃(g) + H* → Ga(C₂H₅)₂* + C₂H₆(g)", "r²SCAN+rVV10": -1.99, "HSE06-D3(BJ)": -2.18, "rev-vdW-DF2": -1.64, "RPBE": -0.24, "ωB97M-V": -2.1}, {"member": "GaCl₃(g) + H* → GaCl₂* + HCl(g)", "note": "Its own record lists a doubt.", "r²SCAN+rVV10": -3.52, "HSE06-D3(BJ)": -3.79, "rev-vdW-DF2": -3.12, "RPBE": -2.05}, {"member": "GeH₄(g) + H* → GeH₃* + H₂(g)", "note": "Its own record lists a doubt.", "r²SCAN+rVV10": -0.31, "HSE06-D3(BJ)": -0.43, "rev-vdW-DF2": -0.26, "RPBE": 0.1}, {"member": "In(CH₃)₃(g) + H* → In(CH₃)₂* + CH₄(g)", "note": "Its own record lists a doubt.", "r²SCAN+rVV10": -1.84, "HSE06-D3(BJ)": -2.01, "rev-vdW-DF2": -1.52, "RPBE": -0.5, "ωB97M-V": -1.94}, {"member": "Mg(C₅H₅)₂(g) + H* → MgC₅H₅* + C₅H₆(g)", "note": "Its own record lists a doubt.", "r²SCAN+rVV10": -1.11, "HSE06-D3(BJ)": -1.38, "rev-vdW-DF2": -0.94, "RPBE": 0.29}, {"member": "SiH₄(g) + H* → SiH₃* + H₂(g)", "r²SCAN+rVV10": -0.66, "HSE06-D3(BJ)": -0.85, "rev-vdW-DF2": -0.41, "RPBE": 0.24}], "agreement": {"margin": 0.03, "all methods but RPBE": {"on_each_member's_sign": {"agree": 9, "disagree": 0}, "on_each_pair's_order": {"agree": 35, "disagree": 0, "too_close_to_tell": 1}}, "all methods": {"on_each_member's_sign": {"agree": 6, "disagree": 3}, "on_each_pair's_order": {"agree": 30, "disagree": 5, "too_close_to_tell": 1}}, "HSE06-D3(BJ) against r²SCAN+rVV10": {"on_each_member's_sign": {"agree": 9, "disagree": 0}, "on_each_pair's_order": {"agree": 35, "disagree": 0, "too_close_to_tell": 1}, "mean_difference": -0.206, "mean_absolute_difference_as_percent_of_the_mean_size": 10.6, "mean_absolute_difference_in_changes_between_members_as_percent_of_their_mean_size": 5.3}, "rev-vdW-DF2 against r²SCAN+rVV10": {"on_each_member's_sign": {"agree": 9, "disagree": 0}, "on_each_pair's_order": {"agree": 35, "disagree": 0, "too_close_to_tell": 1}, "mean_difference": 0.283, "mean_absolute_difference_as_percent_of_the_mean_size": 14.5, "mean_absolute_difference_in_changes_between_members_as_percent_of_their_mean_size": 8.8}, "ωB97M-V against r²SCAN+rVV10": {"on_each_member's_sign": {"agree": 4, "disagree": 0}, "on_each_pair's_order": {"agree": 5, "disagree": 0, "too_close_to_tell": 1}, "mean_difference": -0.095, "mean_absolute_difference_as_percent_of_the_mean_size": 4.7, "mean_absolute_difference_in_changes_between_members_as_percent_of_their_mean_size": 6.3}, "RPBE against r²SCAN+rVV10": {"on_each_member's_sign": {"agree": 6, "disagree": 3}, "on_each_pair's_order": {"agree": 30, "disagree": 5, "too_close_to_tell": 1}, "mean_difference": 1.27, "mean_absolute_difference_as_percent_of_the_mean_size": 65.0, "mean_absolute_difference_in_changes_between_members_as_percent_of_their_mean_size": 28.5}}}, {"quantity": "the reaction energy, in eV", "methods_and_checks": ["Plane-wave PAW DFT on slabs in the DFT code, with no zero-point terms. A learned potential proposed the structures, r²SCAN+rVV10 converged them, and any other method is a single point on those. This sort of step hasn't been checked against measurements. Where 17 of our saddles' energies from the gas were set against experiments, mostly for small molecules on silicon and metals, r²SCAN+rVV10 was off by 0.38 eV on average (70% of their mean size), and too low in 16. On the same structures the error was 0.30 eV (55%) in rev-vdW-DF2, 0.28 eV (51%) in RPBE. RPBE has no dispersion term, so can put a state that dispersion binds, as it does a large adsorbed molecule, far too high. The methods' agreement is therefore also counted without it."], "members": [{"member": "Al(CH₃)₃(g) + H* → Al(CH₃)₂* + CH₄(g)", "r²SCAN+rVV10": -1.62, "HSE06-D3(BJ)": -1.65, "rev-vdW-DF2": -1.48, "RPBE": -0.88, "ωB97M-V": -1.54}, {"member": "AlCl₃(g) + H* → AlCl₂* + HCl(g)", "r²SCAN+rVV10": -0.51, "HSE06-D3(BJ)": -0.7, "rev-vdW-DF2": -0.46, "RPBE": 0.11}, {"member": "Ga(CH₃)₃(g) + H* → Ga(CH₃)₂* + CH₄(g)", "r²SCAN+rVV10": -0.97, "HSE06-D3(BJ)": -1.02, "rev-vdW-DF2": -0.87, "RPBE": -0.33, "ωB97M-V": -0.93}, {"member": "Ga(C₂H₅)₃(g) + H* → Ga(C₂H₅)₂* + C₂H₆(g)", "r²SCAN+rVV10": -1.16, "HSE06-D3(BJ)": -1.25, "rev-vdW-DF2": -1.03, "RPBE": -0.35, "ωB97M-V": -1.14}, {"member": "GaCl₃(g) + H* → GaCl₂* + HCl(g)", "note": "Its own record lists a doubt.", "r²SCAN+rVV10": -0.26, "HSE06-D3(BJ)": -0.38, "rev-vdW-DF2": -0.17, "RPBE": 0.43}, {"member": "GeH₄(g) + H* → GeH₃* + H₂(g)", "note": "Its own record lists a doubt.", "r²SCAN+rVV10": 0.04, "HSE06-D3(BJ)": 0.01, "rev-vdW-DF2": 0.07, "RPBE": 0.48}, {"member": "In(CH₃)₃(g) + H* → In(CH₃)₂* + CH₄(g)", "note": "Its own record lists a doubt.", "r²SCAN+rVV10": -1.24, "HSE06-D3(BJ)": -1.22, "rev-vdW-DF2": -1.07, "RPBE": -0.43, "ωB97M-V": -1.12}, {"member": "Mg(C₅H₅)₂(g) + H* → MgC₅H₅* + C₅H₆(g)", "note": "Its own record lists a doubt.", "r²SCAN+rVV10": 0.2, "HSE06-D3(BJ)": 0.04, "rev-vdW-DF2": 0.12, "RPBE": 0.46}, {"member": "SiH₄(g) + H* → SiH₃* + H₂(g)", "r²SCAN+rVV10": -0.5, "HSE06-D3(BJ)": -0.53, "rev-vdW-DF2": -0.43, "RPBE": -0.01}], "agreement": {"margin": 0.03, "all methods but RPBE": {"on_each_member's_sign": {"agree": 8, "disagree": 0, "too_close_to_tell": 1}, "on_each_pair's_order": {"agree": 33, "disagree": 0, "too_close_to_tell": 3}}, "all methods": {"on_each_member's_sign": {"agree": 5, "disagree": 2, "too_close_to_tell": 2}, "on_each_pair's_order": {"agree": 31, "disagree": 1, "too_close_to_tell": 4}}, "HSE06-D3(BJ) against r²SCAN+rVV10": {"on_each_member's_sign": {"agree": 8, "disagree": 0, "too_close_to_tell": 1}, "on_each_pair's_order": {"agree": 33, "disagree": 0, "too_close_to_tell": 3}, "mean_difference": -0.0756, "mean_absolute_difference_as_percent_of_the_mean_size": 11.1, "mean_absolute_difference_in_changes_between_members_as_percent_of_their_mean_size": 11.0}, "rev-vdW-DF2 against r²SCAN+rVV10": {"on_each_member's_sign": {"agree": 9, "disagree": 0}, "on_each_pair's_order": {"agree": 35, "disagree": 0, "too_close_to_tell": 1}, "mean_difference": 0.0778, "mean_absolute_difference_as_percent_of_the_mean_size": 13.2, "mean_absolute_difference_in_changes_between_members_as_percent_of_their_mean_size": 11.4}, "ωB97M-V against r²SCAN+rVV10": {"on_each_member's_sign": {"agree": 4, "disagree": 0}, "on_each_pair's_order": {"agree": 5, "disagree": 0, "too_close_to_tell": 1}, "mean_difference": 0.065, "mean_absolute_difference_as_percent_of_the_mean_size": 5.2, "mean_absolute_difference_in_changes_between_members_as_percent_of_their_mean_size": 16.7}, "RPBE against r²SCAN+rVV10": {"on_each_member's_sign": {"agree": 6, "disagree": 2, "too_close_to_tell": 1}, "on_each_pair's_order": {"agree": 32, "disagree": 0, "too_close_to_tell": 4}, "mean_difference": 0.611, "mean_absolute_difference_as_percent_of_the_mean_size": 84.6, "mean_absolute_difference_in_changes_between_members_as_percent_of_their_mean_size": 29.0}}}]}